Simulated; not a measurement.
{"formula": "Sc6MoO12", "space_group": "R-3", "property": "infrared spectrum", "method": {"name": "r²SCAN, from the harmonic vibrations at Γ and the Born charges", "program": "dft", "known_error": "In our tests of r²SCAN on 200 measured infrared and Raman lines of 41 crystals, half of the frequencies were within 1.6% and nine in ten within 7%, soft ones worst, but no intensity was compared with a measurement."}, "notes": ["By symmetry, the optical modes are 9Ag + 9Eg, seen in Raman spectra alone; and 9Au + 9Eu, seen in infrared spectra alone.", "The lines are at their harmonic, transverse frequencies. Stability away from Γ wasn't calculated. Only some are described one by one, mostly the strongest. Intensities are areas, averaged over directions and for a mole of the formula as it's written. A relative one has the largest as 100, and is null where symmetry forbids the line. Brackets give the direction of the field that is absorbed. Only the main shares of the kinetic energy are given. A line with no motion named may still stretch bonds.", "The remaining notes are on the crystal's structure and ground state.", "The gap in r²SCAN is typically 20 to 30% too narrow, by our tests."], "caution": "Some of these results are doubtful; see the notes after them.", "structure": {"cell": {"a": 9.228, "c": 8.729}, "sites": [["Sc", "18f", 0.0336, 0.2504, 0.6391], ["Mo", "3a", 0, 0, 0], ["O", "18f", 0.0251, 0.185, 0.8798], ["O", "18f", 0.0245, 0.217, 0.3946]], "relaxed_in": "r²SCAN", "starting_structure": "a calculated one from the Alexandria database"}, "values": {"infrared_active_lines": 18, "strongest_line_cm-1": 463, "its_intensity_km_per_mol": 5629, "total_intensity_km_per_mol": 26884, "highest_polar_longitudinal_frequency_cm-1": 769, "lines": [{"frequency_cm-1": 124, "symmetry": "Eu (⊥ c)", "relative_intensity": 58, "raman_active": false, "kinetic_energy": "O 50%, Sc 40%"}, {"frequency_cm-1": 185, "symmetry": "Eu (⊥ c)", "relative_intensity": 34, "raman_active": false, "kinetic_energy": "Sc 41%, O 33%, Mo 26%"}, {"frequency_cm-1": 264, "symmetry": "Eu (⊥ c)", "relative_intensity": 44, "raman_active": false, "kinetic_energy": "O 52%, Sc 41%"}, {"frequency_cm-1": 307, "symmetry": "Au (∥ c)", "relative_intensity": 86, "raman_active": false, "kinetic_energy": "O 60%, Sc 35%"}, {"frequency_cm-1": 345, "symmetry": "Au (∥ c)", "relative_intensity": 28, "raman_active": false, "kinetic_energy": "O 63%, Sc 36%", "motion": "stretches Sc–O"}, {"frequency_cm-1": 367, "symmetry": "Eu (⊥ c)", "relative_intensity": 35, "raman_active": false, "kinetic_energy": "O 78%, Sc 21%", "motion": "stretches Sc–O"}, {"frequency_cm-1": 407, "symmetry": "Eu (⊥ c)", "relative_intensity": 23, "raman_active": false, "kinetic_energy": "O 44%, Sc 37%, Mo 19%"}, {"frequency_cm-1": 463, "symmetry": "Eu (⊥ c)", "relative_intensity": 100, "raman_active": false, "kinetic_energy": "O 80%, Sc 18%", "motion": "stretches Sc–O"}, {"frequency_cm-1": 622, "symmetry": "Eu (⊥ c)", "relative_intensity": 20, "raman_active": false, "kinetic_energy": "O 93%", "motion": "stretches Sc–O"}, {"frequency_cm-1": 805, "symmetry": "Ag", "relative_intensity": null, "raman_active": true, "kinetic_energy": "O 99%", "motion": "stretches Mo–O and Sc–O"}], "all_absorbing_lines_cm-1": [124, 161, 185, 217, 253, 264, 304, 307, 345, 367, 407, 414, 425, 463, 525, 571, 622, 625], "their_relative_intensities": [58, 4, 34, 2, 10, 44, 9, 86, 28, 35, 23, 1, 3, 100, 4, 6, 20, 9]}, "ground_state": {"method": "r²SCAN", "program": "dft", "energy_above_hull_meV_per_atom": 9, "magnetic_order": "none"}, "notes_on_the_results": {"notes": ["The second strongest line, at 307 cm⁻¹, is 86% as strong as the strongest, so a small error could make them change places.", "The Born charges, as means over directions and each element's atoms, are 4.04 for Sc, 8.21 for Mo and −2.70 for O."]}, "run_times": {"this_property": ["r²SCAN DFPT Γ-point phonons, permittivity and Born charges with their ground state (19 atoms, 81 k-points, 200-point k-mesh for the field's response in a reduced basis): 5.8 min on 16 vCPUs (AMD EPYC)."]}}